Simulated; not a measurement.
{"material": "amorphous SiO₂/largely crystalline HfO₂ with an oxide layer of 75% Sr and 25% Ga", "family": "dipole layers between amorphous silica and largely crystalline hafnia", "design": {"dopant": "Sr", "codopant": "Ga", "share": 25}, "added_cations_1e14_per_cm2": {"Ga": 1.81, "Sr": 5.44}, "method": "Learned potentials made this structure. NEP89 quenched the two films, and PET-MAD relaxed them, and then, with every mass set to 25 u, melted the middle of the stack at 5000 K, held it at 3200 K for 4.5 ps, cooled it to 1400 K in 9 ps and then to 100 K, and relaxed it. r²SCAN at 500 eV (PAW, Γ point, dipole correction) then relaxed it for up to 12 steps, towards 0.12 eV/Å. Atoms tagged 0 stayed where the potentials put them, and those tagged 2 moved as one body. The undoped stacks' and crystalline oxides' values were calculated beforehand in the DFT code, with the same PAW files. A threshold shift is the vacuum step of a blank, which is the same stack with a layer of HfO₂, less this stack's.", "check_against_measurements": "This method missed its check: for six elements, differences between mean shifts were 0.32 V off, where 0.25 was allowed and predicting no change gives 0.44. That supports a large change's direction, and not its size. The other quantities are unchecked. No measured shift was compared for Ga. Measured with Sr alone, in other stacks: the most negative of five caps of unknown dose (Kirsch et al., Applied Physics Letters, 2008), whose shifts were 0.25 to 0.6 V in size (Sivasubramani et al., VLSI Symposium 2007).", "limits": "There is no silicon channel, gate metal or fixed charge, and the layer was put at the interface by hand. The potentials have no explicit long-range electrostatics. PET-MAD's energies favour large dipoles more than r²SCAN's do, so it probably exaggerates differences between layers. The slab's free faces can set its gap. The melt's height is fixed by an assumed volume for each oxide, which the added thickness mostly repeats.", "note": "This is one small glass. Its step scatters from glass to glass by 0.6 to 1.2 V, depending on the layer, so only the mean of many is a prediction. A state's shares are as the DFT code divides it among the atoms, and another division would give other shares.", "zero_of_the_shifts": "The blank only adds HfO₂ to HfO₂, which should shift nothing, yet its vacuum step lies 0.26 ± 0.05 V from that of the stack with no layer, for an unknown cause. So the zero of these shifts is unsure by about that much, and those from the blank were mostly more negative than the measured ones.", "threshold_shift_of_all_cells_V": {"mean": -0.777, "standard_error": 0.074, "cells": 128, "mean_from_the_stack_with_no_layer": -0.512}, "r2SCAN": {"vacuum_step_hafnia_less_silica_eV": -0.234, "slab_gap_eV": 4.206, "highest_filled_state_shares": {"Si": 0.0, "O": 0.95, "Hf": 0.04, "Sr": 0.01, "Ga": 0.0}, "lowest_empty_state_shares": {"Si": 0.06, "O": 0.54, "Hf": 0.35, "Sr": 0.03, "Ga": 0.02}, "threshold_shift_V": -1.858, "largest_force_left_eV_per_angstrom": 0.402, "dopants": {"Ga": {"effective_coordination_number": 3.79, "oxygen_bond_angstrom": 1.833, "share_of_its_oxygens_on_Si": 0.5, "share_of_its_oxygens_on_Hf": 0.5}, "Sr": {"effective_coordination_number": 5.46, "oxygen_bond_angstrom": 2.516, "share_of_its_oxygens_on_Si": 0.39, "share_of_its_oxygens_on_Hf": 0.71}}, "Si_O_Si_bridges": 43, "oxygens_on_one_Si": 10, "O_O_bonds": 0}, "structure_from_the_learned_potentials": {"cell_angstrom": [10.5, 10.5, 29.0], "elements": "Si O Si Si Si O O O O Si O O Si O O O O O Si O O Si O O Si Si O Si O Si O O O O Si O O Si O Si O O O Si Si O Si Si Si O Si O O O Si O O O O O O O O Si O O O O O Si O O O Hf Hf Hf Hf Hf Hf O Hf O Hf O O O O O Hf Hf O O O O Hf O O O Hf O O O O O Hf O O O O Hf Hf Hf Hf O O O O O O O O Hf O Hf O O O Hf O O O O Hf O O O O Hf O Hf O O Hf O Sr Sr O O O Ga Sr O Sr O Ga O Sr O O Sr O", "tags": "11110110001110111110001100100110001001000111100100111100011001000011011112122121111121212221122221111212121121221211221111211221112211222222122211111111111111111", "positions_angstrom": [[9.384, 8.618, 11.856], [5.498, 8.77, 12.535], [6.598, 7.77, 11.936], [2.662, 7.882, 9.501], [8.864, 7.868, 6.511], [0.108, 7.849, 12.554], [2.87, 4.323, 14.912], [5.533, 2.681, 6.848], [7.373, 4.471, 6.208], [2.384, 2.802, 9.064], [1.564, 6.143, 13.437], [9.259, 3.875, 10.52], [5.12, 5.096, 12.023], [10.433, 10.126, 8.739], [2.096, 9.678, 15.14], [8.685, 1.133, 10.003], [9.319, 8.102, 10.316], [3.149, 1.613, 9.852], [8.038, 7.467, 9.546], [9.747, 3.645, 5.559], [7.304, 3.575, 8.652], [9.928, 2.061, 5.939], [6.322, 6.206, 12.207], [0.6, 5.535, 11.091], [4.35, 5.27, 8.968], [6.373, 3.944, 7.358], [3.287, 9.382, 9.485], [0.784, 9.171, 7.727], [3.167, 4.187, 8.849], [2.983, 5.806, 14.24], [8.787, 2.213, 12.566], [6.188, 0.344, 5.829], [8.029, 0.079, 7.675], [1.421, 7.861, 8.412], [0.322, 3.933, 11.024], [2.064, 2.247, 7.6], [4.922, 0.519, 8.182], [5.542, 10.399, 12.384], [10.311, 8.581, 6.59], [8.949, 4.845, 6.341], [3.718, 6.763, 9.047], [0.009, 0.094, 18.349], [8.046, 8.083, 12.603], [8.532, 4.493, 9.209], [4.081, 0.293, 9.57], [1.906, 10.106, 7.044], [2.13, 1.106, 6.467], [8.519, 0.925, 11.635], [5.07, 1.144, 6.682], [5.334, 5.141, 7.699], [6.406, 7.779, 16.044], [6.699, 6.583, 14.954], [4.878, 0.292, 10.969], [7.93, 5.879, 9.767], [7.746, 10.481, 6.069], [3.649, 1.097, 5.883], [9.071, 6.394, 5.836], [4.986, 4.994, 10.416], [5.502, 3.694, 12.648], [9.815, 1.931, 7.568], [0.899, 1.515, 5.468], [4.827, 0.509, 13.712], [9.45, 4.824, 7.898], [9.256, 0.728, 8.507], [8.181, 7.773, 7.996], [7.981, 8.925, 5.629], [2.2, 7.551, 11.029], [7.077, 0.386, 12.186], [8.751, 1.072, 5.352], [1.178, 6.749, 11.992], [6.724, 8.049, 10.319], [1.043, 3.159, 9.827], [7.621, 8.054, 19.054], [7.228, 9.073, 23.219], [2.397, 3.636, 16.825], [8.978, 6.489, 22.12], [5.475, 1.237, 22.118], [3.994, 0.856, 18.684], [5.475, 6.486, 22.121], [9.766, 4.058, 14.755], [7.171, 5.9, 19.23], [5.311, 6.228, 19.982], [9.374, 3.867, 16.765], [3.105, 6.906, 15.351], [1.974, 10.368, 23.588], [1.608, 3.875, 19.541], [0.23, 5.08, 21.641], [8.413, 2.177, 17.307], [0.227, 9.076, 23.22], [1.975, 6.487, 22.125], [0.223, 10.33, 21.636], [2.788, 1.768, 15.655], [2.078, 6.384, 19.926], [3.724, 10.325, 21.634], [0.226, 3.823, 23.222], [7.227, 2.35, 21.83], [1.974, 2.674, 23.645], [4.71, 9.365, 19.151], [0.269, 5.561, 19.166], [10.051, 9.429, 16.12], [2.06, 1.12, 19.955], [8.977, 7.924, 23.647], [7.138, 3.683, 15.598], [5.475, 10.366, 23.59], [6.546, 9.559, 19.731], [0.227, 7.606, 21.83], [0.845, 3.221, 12.383], [3.875, 5.701, 12.856], [8.974, 10.366, 23.594], [3.862, 10.435, 15.62], [8.977, 1.238, 22.119], [3.726, 9.073, 23.218], [9.139, 9.04, 17.85], [1.976, 7.927, 23.648], [5.085, 0.871, 16.993], [8.319, 5.5, 17.348], [7.228, 10.323, 21.634], [3.725, 7.599, 21.832], [2.735, 10.194, 17.541], [6.0, 6.689, 17.319], [3.361, 5.233, 17.708], [7.485, 2.199, 19.059], [0.226, 2.358, 21.827], [0.917, 0.408, 16.308], [9.014, 6.149, 20.059], [7.227, 7.6, 21.831], [8.973, 5.116, 23.591], [3.486, 4.628, 19.556], [9.041, 1.507, 20.095], [5.738, 1.211, 19.902], [5.476, 2.674, 23.644], [3.722, 5.073, 21.638], [0.35, 2.078, 19.272], [3.64, 2.854, 18.376], [7.224, 5.074, 21.636], [3.725, 2.35, 21.83], [5.474, 5.115, 23.594], [3.725, 3.822, 23.221], [8.978, 2.674, 23.647], [1.973, 1.239, 22.116], [0.685, 5.002, 17.12], [5.476, 7.925, 23.645], [7.226, 3.822, 23.219], [1.976, 5.117, 23.601], [0.699, 7.486, 15.453], [3.756, 7.563, 17.695], [5.15, 8.792, 15.834], [7.579, 0.053, 18.396], [7.689, 8.684, 16.355], [10.219, 2.611, 13.734], [3.365, 2.558, 13.33], [0.776, 2.383, 17.268], [7.293, 0.699, 15.842], [9.636, 3.768, 18.934], [6.735, 5.247, 16.305], [6.614, 3.982, 18.918], [1.481, 9.148, 19.755], [0.037, 7.627, 18.301], [9.559, 10.206, 11.981], [7.718, 4.454, 13.423], [10.401, 1.249, 14.828]]}, "structure_after_r2SCAN": {"cell_angstrom": [10.5, 10.5, 29.0], "elements": "Si O Si Si Si O O O O Si O O Si O O O O O Si O O Si O O Si Si O Si O Si O O O O Si O O Si O Si O O O Si Si O Si Si Si O Si O O O Si O O O O O O O O Si O O O O O Si O O O Hf Hf Hf Hf Hf Hf O Hf O Hf O O O O O Hf Hf O O O O Hf O O O Hf O O O O O Hf O O O O Hf Hf Hf Hf O O O O O O O O Hf O Hf O O O Hf O O O O Hf O O O O Hf O Hf O O Hf O Sr Sr O O O Ga Sr O Sr O Ga O Sr O O Sr O", "tags": "11110110001110111110001100100110001001000111100100111100011001000011011112122121111121212221122221111212121121221211221111211221112211222222122211111111111111111", "positions_angstrom": [[9.496, 8.496, 11.846], [5.553, 8.692, 12.432], [6.69, 7.689, 11.902], [2.67, 7.886, 9.498], [8.864, 7.868, 6.511], [0.154, 7.651, 12.564], [3.168, 4.156, 14.779], [5.533, 2.681, 6.848], [7.373, 4.471, 6.208], [2.384, 2.802, 9.064], [1.72, 5.924, 13.332], [9.25, 3.879, 10.543], [5.24, 5.033, 11.951], [10.433, 10.126, 8.739], [2.822, 9.889, 14.53], [8.832, 1.194, 9.997], [9.404, 7.993, 10.298], [3.135, 1.607, 9.856], [8.09, 7.432, 9.537], [9.747, 3.645, 5.559], [7.304, 3.575, 8.652], [9.928, 2.061, 5.939], [6.474, 6.12, 12.139], [0.678, 5.524, 10.966], [4.35, 5.27, 8.968], [6.373, 3.944, 7.358], [3.297, 9.387, 9.479], [0.784, 9.171, 7.727], [3.167, 4.187, 8.849], [3.161, 5.663, 14.166], [8.919, 1.957, 12.661], [6.188, 0.344, 5.829], [8.029, 0.079, 7.675], [1.421, 7.861, 8.412], [0.352, 3.94, 10.926], [2.064, 2.247, 7.6], [4.922, 0.519, 8.182], [5.765, 10.299, 12.242], [10.311, 8.581, 6.59], [8.949, 4.845, 6.341], [3.718, 6.763, 9.047], [0.716, -0.086, 18.031], [8.116, 8.075, 12.577], [8.536, 4.477, 9.207], [4.087, 0.296, 9.579], [1.906, 10.106, 7.044], [2.13, 1.106, 6.467], [8.726, 0.782, 11.574], [5.07, 1.144, 6.682], [5.334, 5.141, 7.699], [7.129, 7.43, 15.769], [7.443, 6.193, 14.734], [4.89, 0.315, 10.982], [7.93, 5.855, 9.737], [7.746, 10.481, 6.069], [3.649, 1.097, 5.883], [9.071, 6.394, 5.836], [5.066, 5.007, 10.355], [5.602, 3.585, 12.45], [9.815, 1.931, 7.568], [0.899, 1.515, 5.468], [5.438, 0.475, 13.66], [9.45, 4.824, 7.898], [9.256, 0.728, 8.507], [8.181, 7.773, 7.996], [7.981, 8.925, 5.629], [2.244, 7.554, 11.028], [7.273, 0.151, 11.825], [8.751, 1.072, 5.352], [1.285, 6.651, 11.965], [6.791, 8.025, 10.295], [0.979, 3.166, 9.685], [8.364, 7.789, 18.704], [8.029, 8.805, 22.86], [3.174, 3.337, 16.764], [9.779, 6.221, 21.762], [6.277, 0.969, 21.759], [4.688, 0.46, 18.406], [6.277, 6.219, 21.763], [9.901, 3.906, 14.638], [7.966, 5.672, 18.897], [6.099, 5.997, 19.645], [10.233, 3.534, 16.648], [3.202, 6.779, 15.274], [2.776, 10.1, 23.23], [2.55, 3.649, 18.993], [1.032, 4.812, 21.282], [8.83, 2.132, 17.008], [1.028, 8.808, 22.861], [2.777, 6.219, 21.766], [1.024, 10.062, 21.277], [3.539, 1.601, 15.684], [2.799, 6.279, 19.595], [4.526, 10.057, 21.275], [1.028, 3.556, 22.863], [8.029, 2.082, 21.471], [2.775, 2.406, 23.287], [5.448, 9.028, 18.818], [1.121, 5.324, 18.928], [10.839, 9.192, 15.781], [2.837, 0.808, 19.59], [9.779, 7.657, 23.288], [6.852, 3.367, 15.201], [6.277, 10.098, 23.232], [7.272, 9.247, 19.42], [1.029, 7.338, 21.471], [0.935, 3.21, 12.219], [4.073, 5.723, 12.805], [9.776, 10.098, 23.236], [4.558, 10.036, 15.407], [9.779, 0.97, 21.761], [4.528, 8.806, 22.86], [9.805, 8.924, 17.481], [2.778, 7.659, 23.29], [5.784, 0.476, 16.72], [8.832, 4.986, 17.093], [8.03, 10.056, 21.276], [4.527, 7.332, 21.474], [3.403, 9.785, 17.171], [6.712, 6.407, 17.066], [4.395, 4.866, 17.397], [8.107, 1.93, 18.835], [1.027, 2.09, 21.468], [1.636, 0.208, 15.934], [9.788, 5.9, 19.709], [8.029, 7.332, 21.472], [9.775, 4.848, 23.233], [4.783, 4.222, 19.198], [9.764, 1.273, 19.749], [6.447, 0.878, 19.599], [6.278, 2.406, 23.285], [4.524, 4.805, 21.28], [1.113, 1.796, 19.01], [4.58, 2.461, 18.164], [8.025, 4.806, 21.277], [4.527, 2.083, 21.472], [6.276, 4.847, 23.235], [4.526, 3.554, 22.863], [9.779, 2.407, 23.289], [2.775, 0.971, 21.757], [1.333, 4.853, 16.896], [6.278, 7.657, 23.286], [8.028, 3.554, 22.861], [2.778, 4.849, 23.242], [0.645, 6.852, 15.454], [4.378, 7.212, 17.446], [5.812, 8.362, 15.498], [8.293, -0.182, 18.133], [8.449, 8.303, 16.018], [10.478, 2.524, 13.6], [3.647, 2.244, 13.357], [1.39, 2.174, 16.998], [7.586, 1.072, 15.304], [10.419, 3.512, 18.743], [7.207, 4.821, 16.094], [7.003, 3.691, 18.836], [2.111, 8.823, 19.385], [0.624, 7.428, 17.95], [9.783, 10.081, 11.891], [7.85, 4.264, 13.204], [11.106, 1.257, 14.6]]}, "run_times": ["melt and quench of 2 cells with the learned potential PET-MAD, 64 runs (161 atoms): 2,079 to 7,228 s each on 4 vCPUs (AMD EPYC, Intel Xeon).", "r²SCAN relaxation, 128 runs (161 atoms): 100 to 903 s each on 16 vCPUs (AMD EPYC, Intel Xeon).", "HSE06 single point, 4 runs (161 atoms): 386 to 603 s each on 16 vCPUs (AMD EPYC)."]}